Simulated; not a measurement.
{"formula": "Ni2AlO4", "space_group": "Imma", "property": "orbital make-up of the electronic states", "method": {"name": "r²SCAN+U (U = 2.4 eV on Ni), with Löwdin's projections of the states", "program": "our DFT code", "known_error": "In our tests on eleven compounds of Cr to Ni, VASP's U, which acts on other orbitals than our DFT code's, gave the d states 1 to 9 points more of the valence edge, in one made the lowest empty state another band's, and moved the d states' centre up by up to 0.4 eV and the anion's p down by up to 0.6 in the five where those were compared, while another choice of orbitals often changes a share by 10 to 60% of itself."}, "notes": ["Our DFT code projects the states on free atoms' orbitals, made orthogonal by Löwdin's method, and our own script averages over energy, so counts and shares are approximate.", "A shell's centre is the mean energy of the middle 80% of its filled states, over all its element's atoms, and its marks are the means around their 10% and 90% points. Its count includes its share of the bonds, so a formally empty shell has one too.", "What a shell has below the lowest energy that is counted, as in the 2s bands of N, O and F, is left out, so its count can be short.", "Energies are from the Fermi level, and states are counted down to −12 eV. A shell may have gaps between its marks, so its centre is a mean and needn't be a level. Weight in a distant band can pull a mark far out, and the centre too.", "The U lowers the filled states of the shell that it acts on and raises the empty ones, so these figures depend on its size.", "Densities of states are of both spins, and are converged to about 5%, except beside narrow peaks and in dips. Those at the Fermi level are averaged over about 0.1 eV, so beside a steep edge they take in its tail.", "The rest of the states lies in shells that aren't named, such as most elements' outer s, or in no orbital, as between the atoms. Most metals' empty p shells aren't projected on, so their neighbours' counts and shares take in part of that weight.", "The remaining notes are on the crystal's structure and ground state.", "r²SCAN+U can choose the wrong magnetic order, or give one to a crystal that really has none."], "caution": "The crystal's structure or ground state is in some doubt; see the notes after the results.", "values": {"filled_shells": {"Ni 3d": {"electrons_per_atom": 8.1, "centre_eV": -3.6, "lower_mark_eV": -6.2, "upper_mark_eV": -1.6}, "Al 3p": {"electrons_per_atom": 0.6, "centre_eV": -5.24, "lower_mark_eV": -6.8, "upper_mark_eV": -2.3}, "O 2p": {"electrons_per_atom": 5.1, "centre_eV": -3.98, "lower_mark_eV": -6.7, "upper_mark_eV": -1.5}}, "states_at_the_fermi_level_per_eV_per_atom": 0.17, "mean_states_per_eV_per_atom_in_ranges_from_the_fermi_level": {"−1.5 to 0 eV": 0.32, "−0.3 to 0 eV": 0.13, "0 to 0.3 eV": 0.23, "0 to 1.5 eV": 0.095}, "shares_at_the_fermi_level_percent": {"O 2p": 57, "Ni 3d": 39, "Al 3p": 1, "the rest": 3}, "states_at_the_fermi_level_per_eV_per_atom_of_its_element": {"Ni 3d": 0.23, "Al 3p": 0.008, "O 2p": 0.17}}, "structure": {"cell": {"a": 6.086, "b": 5.737, "c": 7.641}, "sites": [["Ni", "4c", 0.25, 0.25, 0.25], ["Ni", "4e", 0, 0.25, 0.6018], ["Al", "4a", 0, 0, 0], ["O", "8h", 0, 0.022, 0.247], ["O", "8i", 0.2059, 0.25, 0.002]], "relaxed_in": "r²SCAN+U (U = 2.4 eV on Ni)", "starting_structure": "a calculated one from the Materials Project"}, "ground_state": {"method": "r²SCAN+U", "program": "our DFT code", "energy_above_hull_meV_per_atom": 55, "magnetic_order": "ferrimagnetic"}, "notes_on_the_results": {"notes": ["Within 1.5 eV of the Fermi level the density of states, per eV and atom and averaged over about 0.1 eV, is highest (0.92) at the lower end of that range. Within 1.5 eV of the Fermi level it is lowest (0.000) at +1.45 eV.", "The remaining notes are on the crystal's structure and ground state.", "The electrons with a U may settle in several states, and this is the lowest that a search found in this cell.", "The crystal comes out as a metal with its U, which suits insulators: a U favours moments, and an order of charges or orbitals that would open a gap can be missed."]}, "run_times": {"this_property": ["Our DFT code, r²SCAN+U single point with density of states (14 atoms, 9×9×9 k-mesh, 16×16×16 k-mesh for the density of states, spin-polarised): 3.6 min on 16 vCPUs (AMD EPYC)."]}}